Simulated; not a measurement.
{"formula": "Ta5Ru6Pd", "space_group": "Immm", "property": "electric field gradients and quadrupole couplings", "method": {"name": "r²SCAN", "program": "our DFT code", "known_error": "In our tests on 74 crystals, 83 quadrupole couplings of various elements lay typically 10% from the measured ones, and within 25% four times in five, though small ones can be far off."}, "notes": ["The gradients are for atoms at rest. Vzz is the tensor's principal value of largest size. A coupling is the size of eQVzz/h, for the isotope's tabulated quadrupole moment Q (Stone, IAEA, INDC(NDS)-0833, 2021). A site's number counts its element's sites in the structure's order.", "Spin–orbit coupling is left out, which can move the gradients at and beside Ta. In our tests it moved some heavy elements' by next to nothing, and Bi's in Bi₂Se₃ by over half.", "The gradient at Pd is what is left of large parts that cancel. In our repeats of gradients over 0.3 × 10²¹ V/m² that passed our other checks, our DFT code's and VASP's sizes differed by over a quarter at 3 of 36 sites of Pd and 12 of 55 of Pt."], "caution": "Some of these results are doubtful; see the notes after them.", "values": {"sites": {"Ta1": {"Vzz_1e21_V_per_m2": -13.4, "asymmetry": 0.28, "isotope": "181Ta", "quadrupole_coupling_size_MHz": 1024, "highest_NQR_line_MHz": 218}, "Ta2": {"Vzz_1e21_V_per_m2": -8.99, "asymmetry": 0.32, "isotope": "181Ta", "quadrupole_coupling_size_MHz": 689, "highest_NQR_line_MHz": 146}, "Ta3": {"Vzz_1e21_V_per_m2": 2.11, "asymmetry": 0.76, "isotope": "181Ta", "quadrupole_coupling_size_MHz": 162, "highest_NQR_line_MHz": 32.5}, "Ru1": {"Vzz_1e21_V_per_m2": 4.67, "asymmetry": 0.18, "isotope": "101Ru", "quadrupole_coupling_size_MHz": 51.9, "highest_NQR_line_MHz": 15.5}, "Ru2": {"Vzz_1e21_V_per_m2": -2.56, "asymmetry": 0.76, "isotope": "101Ru", "quadrupole_coupling_size_MHz": 28.5, "highest_NQR_line_MHz": 7.85}, "Pd": {"Vzz_1e21_V_per_m2": 2.91, "asymmetry": 0.44, "Vzz_axis": "along b", "isotope": "105Pd", "quadrupole_coupling_size_MHz": 46.5, "highest_NQR_line_MHz": 13.5}}}, "structure": {"cell": {"a": 4.318, "b": 6.704, "c": 12.855}, "sites": [["Ta", "2a", 0, 0, 0], ["Ta", "4i", 0, 0, 0.3545], ["Ta", "4j", 0.5, 0, 0.177], ["Ru", "4h", 0, 0.2775, 0.5], ["Ru", "8l", 0, 0.2322, 0.1702], ["Pd", "2d", 0.5, 0, 0.5]], "relaxed_in": "r²SCAN", "starting_structure": "a guess, made by putting other elements into a known structure and scaling its cell"}, "ground_state": {"method": "r²SCAN", "program": "our DFT code", "energy_above_hull_meV_per_atom": 30, "magnetic_order": "none"}, "notes_on_the_results": {"notes": ["By Löwdin's projections, Pd's d orbitals hold 9.20 electrons, and dxy + dx²−y² − (dxz + dyz)/2 − dz² is +0.02, with z along the axis of Vzz. These counts move charge from anions to cations, so they compare only between sites with like neighbours, and to about 0.03 electron. A positive imbalance makes Vzz more positive, but uneven p orbitals, which aren't counted, often outweigh it.", "At Ta1, Ta2, Ta3, Ru1 and Ru2, a coarser mesh of k-points may change the gradient by up to a quarter, or by 0.04 × 10²¹ V/m² where it is small."]}, "run_times": {"this_property": ["Our DFT code, r²SCAN single point with electric field gradients (12 atoms, 1,080 k-points): 19 s on 16 vCPUs (AMD EPYC).", "Our DFT code, r²SCAN single point with electric field gradients (12 atoms, 480 k-points): 29 s on 4 vCPUs (AMD EPYC).", "Our DFT code, r²SCAN single point (12 atoms, 480 k-points): 48 s on 4 vCPUs (AMD EPYC).", "Together these used 10 vCPU-minutes."]}}